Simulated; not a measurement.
{"what": "the F 1s, Al 2p and O 1s XPS lines at a defect", "defect": "a vacancy of O", "passivant": "2 F", "place": "0.6 Å into the amorphous Al₂O₃ from interface 1, amorphous InGaZnO₄ under amorphous Al₂O₃", "stack": "amorphous Al₂O₃ on amorphous InGaZnO₄", "series": ["XPS lines: the passivants of one O vacancy (at O134, a vacancy of O) in a stack of amorphous Al₂O₃ on amorphous InGaZnO₄, by the passivant", "XPS lines: 2 F at the O vacancy of amorphous Al₂O₃ in a stack of amorphous Al₂O₃ on amorphous InGaZnO₄, by its depth at interface 1, amorphous InGaZnO₄ under amorphous Al₂O₃"], "model": "The clean cell has 270 atoms and is 11.0 × 11.0 Å in the plane. It repeats 14 Å of amorphous InGaZnO₄ and 11 Å of amorphous Al₂O₃, with no vacuum. The periodic stack has 14 Å of amorphous InGaZnO₄ and 11 Å of amorphous Al₂O₃, with two abrupt interfaces and no hydrogen. Both glasses were melted and quenched together, with walls to keep their cations from mixing, on the learned potential NEP89, and then annealed on the learned potential PET-MAD, while a restraint kept the layers from polarising along the normal. This one was chosen from 8 that r²SCAN relaxed, by their energies, gaps, built-in fields and odd coordinations. r²SCAN aged it by keeping whichever of 630 local disturbances lowered it, and relaxed its atoms and its period at a fixed area. The disorder of so small a cell leaves a built-in field of about 0.4 V/nm in the amorphous InGaZnO₄, in r²SCAN. It is one model of many possible local structures.", "method": "XPS binding energies by ΔSCF in VASP 6.6.1, with plane waves to 420 eV and PAW potentials, in the screened hybrid HSE06, the meta-GGA r²SCAN and the GGA PBEsol, each self-consistent. A binding energy is the total energy with one core electron taken from one atom, less the ground state's, with the atoms held. The valence electrons relax about the hole. The hole is spherical and has no spin, and the other core electrons are frozen, so there are no multiplets, spin–orbit splittings, satellites or widths. The structures were relaxed beforehand in our DFT code's HSE06. The runs have the one k-point (¼, ¼, ¼). The electron leaves the cell, and the hole's periodic images are removed by this study's own solution of Komsa and Pasquarello's model, with the layers' calculated optical permittivities. That leaves a lone hole at its nearest interface, with the thick layer on each side going on for ever, and with any layer of under 8.5 Å between them as it is. No layer has free carriers. The defect has the lowest form that a search found near its site, from starts that were built by rule or proposed by learned potentials. It's named as it was built, and its bonds show what it became. Only a few of the added and near atoms have a hole. Most near ones were picked for a bond to an added atom or for the largest change of their potential in our DFT code, so they aren't typical. Each charge has the spin that a search for lower electronic states found in our DFT code, and keeps it with the hole. Of the charges that stayed at the defect, those given are up to three that HSE06 has lowest as the Fermi level crosses the upper half of the gap of amorphous InGaZnO₄, with the one at its top, and the neutral one of a bare O vacancy. None under −4 was tried, and those over +4 only for some impurities and added protons. The defect's own images are removed by that model too, with static permittivities, and its cell is lined up with the clean stack at the far atoms. The PAW files are Al_GW, F, Ga_d, In_d, O and Zn. VASP's warning from BRMIX comes once, as a charged cell's run starts from neutral atoms' densities, and is harmless there. Where mixing didn't settle, a run went on by direct minimisation, and any error from FEXCP is that first try's.", "known_errors": "Against measurements, this study's HSE06 values (r²SCAN's at metals) were off on average by 0.32 eV (28.4%) in 55 shifts of atoms at interfaces or defects (with the right sign in 50 of the 51 of 0.3 eV or more), 0.33 eV (12.1%) in 16 shifts between layers (with the right sign in 16 of the 16 of 0.3 eV or more) and 0.42 eV (42% of a typical shift of 1 eV) in 38 lines counted from another element's or from a metal's Fermi level. Our marks are 25% with nine right signs in ten for each of the first two groups, and 0.5 eV for the third. By those, the first misses. Without GeO₂'s values, whose miss led us to change Ge's PAW file, the first group was 0.29 eV (26.6%) off, and the first misses. 49 more measured values have no calculated one. A measured peak's assignment to a bonding is itself often inferred, and some were measured on another shell, as Ga's and Ge's 3d. Of the shifts in the first two groups, O's 12 were 0.50 eV (32.1%) off. As a test of the frozen core, HSE06's shifts between gas molecules were set against all-electron ΔSCF in PySCF: F 1s was, on average over 9 shifts, 0.05 eV (3%) off, mostly too large; Al 2p was, on average over 2 shifts, 0.15 eV (12%) off; O 1s was, on average over 15 shifts, 0.02 eV (1%) off. In r²SCAN, a cell of twice the area moved six shifts in three clean stacks by up to 0.04 eV (4% of a shift of 1 eV), and a 4 × 4 mesh of k-points by up to 0.01. A shift between two layers includes this model's interface dipole. Its error can only be judged from the band offsets, which have the functional's own error too. In our DFT code's HSE06 its barrier for holes from amorphous InGaZnO₄ into amorphous Al₂O₃, as a mean over its interfaces, is 1.21 eV (127%) under one laboratory's measurement, and has the opposite sign, so which side's band edge is the higher is probably wrong here. Over this study's defects the size checks average 0.02, 0.03 and 0.07 eV at charges 0, ±1 and ±2 (about 9, 3 and 6% of the initial-state changes), though far-reaching forms have none. At ±3 and ±4, where few have one, the correction for the defect's images averages 0.4 eV (25%). No higher charge has one, so those are the least sure. ", "notes": ["With the defect in charge 0, Al179 lies 1.7 Å from its own site in the clean stack; 14 bonds beyond the defect's own atoms have formed or broken, so the changes include a rearrangement of the stack."], "conventions": "A shift is positive where the binding energy is higher, and counts from a layer's mean line in the clean stack: Al 2p and O 1s from that of the amorphous Al₂O₃ and O 1s from that of the amorphous InGaZnO₄. A mean line is that of the layer's regular inner atoms, with their mean initial state and the mean screening of up to three of them. A shift's initial-state part is that of the core's Kohn–Sham level in the ground state, and its final-state part is the rest, which comes from how the hole is screened. Where both layers have an element, each atom's shift counts from the layer in which it lies. No shift between the two layers is given, since this model's interface dipole is probably far from a real stack's. Each binding energy is calculated as a difference from the same line in a gas, and put on an absolute scale by the measured F 1s at 694.23 eV in HF (as given in Huang, J. Chem. Theory Comput., 20, 7990, 2024), Al 2p at 79.33 eV in Al(C₅H₇O₂)₃ (as given in Schaaf, Lawrence Berkeley Laboratory preprint LBL-4176, 1975, on an old scale that is probably about 0.2 eV low) and O 1s at 539.9 eV in H₂O (as given in Huang, J. Chem. Theory Comput., 20, 7990, 2024). A shift uses no measured value. The valence edge of amorphous InGaZnO₄ is its bulk's, at the layer's middle in the clean stack, in each functional's own bands, and a crystal's includes spin–orbit coupling. Its distance from this cell's last filled level is our DFT code's, with r²SCAN's for PBEsol. A measurement from the Fermi level is higher by that level's height over the edge. An IAO charge is an atom's charge in our DFT code's intrinsic atomic orbitals, in HSE06, without the hole. Atoms keep their numbers in the clean stack. A depth counts from the plane that divides two layers, which an interface's own atoms can lie on either side of. Interface 1 is amorphous InGaZnO₄ under amorphous Al₂O₃. Interface 2 is amorphous InGaZnO₄ over amorphous Al₂O₃. Added atoms follow the last. A change is an atom's binding energy with the defect, less its own in the clean stack. Places in Å count from the defect's centre, with z across the layers.", "mean_lines_of_the_clean_stack": [{"line": "O 1s", "layer": "amorphous InGaZnO₄", "inner_atoms": 45, "of_which_a_hole_counts_in_the_mean": 3, "shift_eV": "the zero", "O 1s binding energy from the valence edge of amorphous InGaZnO₄, eV": {"HSE06": 527.74, "r²SCAN": 528.57, "PBEsol": 528.93}, "standard_deviation_of_their_initial_state_shifts_in_PBEsol_eV": 0.34, "slope_of_the_layer's_initial_state_shifts_along_z_in_PBEsol_eV_per_nm": -0.08, "part of the line that is screening by the other layers, in the continuum model, eV": 0.02}, {"line": "Al 2p", "layer": "amorphous Al₂O₃", "inner_atoms": 25, "of_which_a_hole_counts_in_the_mean": 3, "shift_eV": "the zero", "Al 2p binding energy on a scale that puts the mean O 1s line of the amorphous Al₂O₃ at 531 eV, eV": {"HSE06": 74.56, "r²SCAN": 74.51, "PBEsol": 74.42}, "standard_deviation_of_their_initial_state_shifts_in_PBEsol_eV": 0.38, "slope_of_the_layer's_initial_state_shifts_along_z_in_PBEsol_eV_per_nm": 0.22, "part of the line that is screening by the other layers, in the continuum model, eV": -0.04}, {"line": "O 1s", "layer": "amorphous Al₂O₃", "inner_atoms": 40, "of_which_a_hole_counts_in_the_mean": 3, "shift_eV": "the zero", "standard_deviation_of_their_initial_state_shifts_in_PBEsol_eV": 0.42, "slope_of_the_layer's_initial_state_shifts_along_z_in_PBEsol_eV_per_nm": 0.22, "part of the line that is screening by the other layers, in the continuum model, eV": -0.05}], "the_same_atoms_in_the_clean_stack": [{"atom": "Al179", "place": "0.1 Å into the amorphous InGaZnO₄ from interface 1", "bonds_angstrom": {"O112": 1.763, "O62": 1.83, "O134": 1.879, "O106": 1.894, "O216": 1.895}, "iao_charge": 1.26, "Al 2p shift, eV": {"HSE06": -0.54, "r²SCAN": -0.55, "PBEsol": -0.54}, "parts_of_PBEsol's_shift_eV": {"initial_state": -0.35, "final_state": -0.19}}, {"atom": "O112", "place": "1.8 Å into the amorphous InGaZnO₄ from interface 1", "bonds_angstrom": {"Al179": 1.763, "Zn59": 1.894, "In31": 2.098}, "bond_angles_degrees": [101, 113, 145], "iao_charge": -1.04, "O 1s shift, eV": {"HSE06": -0.52, "r²SCAN": -0.48, "PBEsol": -0.47}, "parts_of_PBEsol's_shift_eV": {"initial_state": -1.09, "final_state": 0.62}}], "with_the_defect": [{"charge": "0", "net_spin_moment_mu_B": 0, "Fermi levels at which our DFT code's HSE06 has it lowest of the charges that stayed at the defect, in eV over the valence edge of amorphous InGaZnO₄ where that layer comes nearest, in a gap of 2.62 eV": [0.0, 2.62], "place": "0.5 Å into the amorphous Al₂O₃ from interface 1", "new_bonds_angstrom": {"In25–F271": 2.41, "In37–O218": 2.36, "In39–O117": 2.16, "Zn47–O240": 2.16, "O105–Al153": 1.98, "Al146–O213": 2.17, "Al149–F271": 1.88, "Al149–F272": 1.98, "Al163–O254": 2.22, "Al171–F271": 1.9, "Al179–O266": 1.77, "Al182–F272": 1.83}, "broken_bonds_angstrom": {"In22–O65": 3.13, "In25–O117": 2.86, "In37–O100": 2.9, "In39–O72": 3.25, "In40–O105": 2.8, "Zn47–O266": 2.59, "Zn59–O266": 3.31, "O106–Al179": 3.34, "Al156–O210": 2.53}, "atoms_with_a_hole": [{"atom": "F271", "which": "added", "place": "0.7 Å into the amorphous Al₂O₃ from interface 1", "bonds_angstrom": {"Al149": 1.885, "Al171": 1.899, "In25": 2.405}, "bond_angles_degrees": [92, 102, 120], "iao_charge": -0.48, "F 1s binding energy on a scale that puts the mean O 1s line of the amorphous Al₂O₃ at 531 eV, eV": {"HSE06": 686.13, "r²SCAN": 686.21, "PBEsol": 685.97}}, {"atom": "F272", "which": "added", "place": "0.1 Å into the amorphous Al₂O₃ from interface 1", "bonds_angstrom": {"Al182": 1.826, "Al149": 1.98}, "bond_angles_degrees": [134], "iao_charge": -0.52, "F 1s binding energy on a scale that puts the mean O 1s line of the amorphous Al₂O₃ at 531 eV, eV": {"HSE06": 685.86, "r²SCAN": 685.93, "PBEsol": 685.73}}, {"atom": "Al179", "which": "3.4 Å from the defect's centre", "place": "0.9 Å into the amorphous InGaZnO₄ from interface 1", "bonds_angstrom": {"O112": 1.722, "O216": 1.726, "O266": 1.769, "O62": 1.782}, "iao_charge": 1.24, "Al 2p shift, eV": {"HSE06": -0.39, "r²SCAN": -0.45, "PBEsol": -0.41}, "parts_of_PBEsol's_shift_eV": {"initial_state": -0.21, "final_state": -0.2}, "change_eV": {"HSE06": 0.14, "r²SCAN": 0.1, "PBEsol": 0.13}, "parts_of_PBEsol's_change_eV": {"initial_state": 0.14, "final_state": -0.01}}, {"atom": "O112", "which": "3.1 Å from the defect's centre", "place": "2.0 Å into the amorphous InGaZnO₄ from interface 1", "bonds_angstrom": {"Al179": 1.722, "Zn59": 1.873, "In31": 2.084}, "bond_angles_degrees": [101, 119, 128], "iao_charge": -1.0, "O 1s shift, eV": {"HSE06": 0.53, "r²SCAN": 0.54, "PBEsol": 0.49}, "parts_of_PBEsol's_shift_eV": {"initial_state": -0.18, "final_state": 0.67}, "change_eV": {"HSE06": 1.05, "r²SCAN": 1.02, "PBEsol": 0.97}, "parts_of_PBEsol's_change_eV": {"initial_state": 0.9, "final_state": 0.07}}], "near_atoms_angstrom": {"F271": [-0.1, -0.87, 0.21], "F272": [0.17, 1.38, -0.4], "Al149": [1.49, -0.1, -0.45], "Al171": [0.18, -0.78, 2.09], "O210": [-0.76, 0.81, 2.17], "O82": [1.91, -0.12, 1.52], "Al182": [-0.82, 2.14, 0.93], "O130": [1.14, -0.03, -2.22], "O62": [-2.43, 1.43, 0.08], "O204": [2.25, -1.77, -0.38], "In31": [-0.48, -1.27, -2.69], "O105": [2.77, 1.14, -0.39], "O112": [-1.75, 0.36, -2.51], "O106": [-1.64, -2.43, -1.08], "O229": [0.93, -2.49, 1.86], "In25": [-0.33, -3.26, 0.27], "O113": [0.76, 3.07, 1.15], "O205": [-1.53, -1.52, 2.58], "Al179": [-3.03, 0.6, -1.37], "Al169": [2.18, 2.73, 0.17], "Zn59": [-1.04, 2.09, -2.63], "O84": [-1.09, 3.53, -1.34]}, "PBEsol's initial-state changes of the near atoms' lines, with no hole, eV": {"Al149 2p": 0.95, "Al171 2p": 0.25, "O210 1s": -0.14, "O82 1s": 0.38, "Al182 2p": 0.29, "O130 1s": 0.81, "O62 1s": 0.31, "O204 1s": 0.75, "In31 3d": 0.3, "O105 1s": 0.36, "O112 1s": 0.9, "O106 1s": 0.06, "O229 1s": 0.33, "In25 3d": 0.42, "O113 1s": -0.48, "O205 1s": 0.19, "Al179 2p": 0.14, "Al169 2p": 0.56, "Zn59 2p": 0.95, "O84 1s": 0.6}}], "agreement_of_the_functionals_on_the_changes": {"margin": 0.1, "all methods": {"on_each_atom's_sign": {"agree": 1, "disagree": 0, "too_close_to_tell": 1}, "on_each_pair's_order": {"agree": 1, "disagree": 0}}, "r²SCAN against HSE06": {"on_each_atom's_sign": {"agree": 1, "disagree": 0, "too_close_to_tell": 1}, "on_each_pair's_order": {"agree": 1, "disagree": 0}, "mean_difference": -0.035, "mean_absolute_difference_as_percent_of_the_mean_size": 5.9, "mean_absolute_difference_in_changes_between_atoms_as_percent_of_their_mean_size": 1.1}, "PBEsol against HSE06": {"on_each_atom's_sign": {"agree": 2, "disagree": 0}, "on_each_pair's_order": {"agree": 1, "disagree": 0}, "mean_difference": -0.045, "mean_absolute_difference_as_percent_of_the_mean_size": 7.6, "mean_absolute_difference_in_changes_between_atoms_as_percent_of_their_mean_size": 7.7}}, "median minutes for one hole on 32 CPUs, with each functional starting from the last one's orbitals": {"PBEsol": 8.0, "r²SCAN": 6.3, "HSE06": 64.0}, "run_times": ["single points of the ground state in VASP, in PBEsol, then r²SCAN, then HSE06, 2 runs (270 to 271 atoms): 6,063 to 6,573 s each on 32 vCPUs (AMD EPYC).", "single points with a core hole in VASP, in PBEsol, then r²SCAN, then HSE06, 15 runs (270 to 271 atoms): 3,153 to 8,145 s each on 32 vCPUs (AMD EPYC, Intel Xeon)."]}